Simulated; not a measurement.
{"material": "Ni on AlGaN₂(10-10)", "family": "contacts to nitride semiconductors", "design": {"semiconductor": "AlGaN2", "face": "(10-10)", "contact": "Ni"}, "name": "Ni on AlGaN₂(10-10)", "semiconductor": "AlGaN2", "semiconductor_face": "(10-10)", "contact": "Ni", "contact_structure": "fcc", "contact_space_group": "Fm-3m", "spin": "collinear, started from parallel moments", "terminating_element": null, "segregated_element": null, "method": "Periodic cells of alternating semiconductor and contact, each with two interfaces and its own orientation of the contact, which takes the strain. The learned potential PET-MAD chose each cell's endings and arrangement. Our DFT code then relaxed all but the semiconductor's middle in r²SCAN (PAW, 480 eV). A barrier joins r²SCAN's Fermi level to the bulk's HSE06 band edges through the electrostatic potential in that middle, with spin–orbit coupling in the valence edge. It is the named face's, and the interface energy is the mean of that face's and the opposite one's. The interface energy is against the bulk semiconductor and the strained contact, whose strain energy is r²SCAN's, at the chemical potentials given, which are in the middle of any range that is left free, and against the pure element for any added atoms. What any stress in that crystal adds to their difference is taken out. The comparison with measurements doesn't test that strain energy. The interface energy with no reservoir has each cell at the potentials that favour it least, of those that the two crystals allow with the difference between the two mixed elements held as given. A relaxation has settled once its forces are under 0.12 eV/Å and the next step promises under 0.03 eV, or once they are under 0.35 eV/Å and two steps have gained under 0.03 eV.", "check_against_measurements": {"summary": "This method failed its comparison with measurements on such contacts. Against published electron barriers of 13 contacts on GaN and AlN, it was 1.16 eV off (root mean square), though studies of n-type and p-type layers differ by more than that among themselves. Within one study, the difference between two contacts was 1.00 eV off, which is worse than the 0.42 eV of predicting none. AlGaN₂, BN, most compounds and interface energies are unchecked. That comparison came before the search was made to favour stoichiometric faces, and a rerun of most of its cases was still worse than predicting none. The calculated gaps of GaN and AlN are 3.15 and 5.61 eV, against a measured 3.43 (Liu et al., MRS Proceedings) and 6.02 (Physical Review B 82, 075208, 2010). So these values are this method's, and aren't known to be a real contact's.", "properties": {}}, "notes": ["this face is nonpolar, but the ordered crystal's two sides differ, so the barrier is one side's, and is rough, as the potential's slope in the semiconductor's middle is followed in a straight line to the face", "every interface is clean and at 0 K; the search lets the outer 3 to 4 Å of each crystal mix, which for a reactive metal can take up most or all of the contact, as that may be only 11 Å thick", "the search is short and can miss the lowest arrangement, and the barriers have no image lowering or band bending", "the k-mesh is shifted to leave out the zone's centre, so states at a band's very edge aren't sampled; a negative barrier means that the Fermi level lies in the band, and its size is rough", "VASP supplied the band edges' small steps from the k-mesh to the true extrema, and the spin–orbit shift", "the two mixed elements' chemical potentials differ as the energies of formation of AlN and GaN do, or as nearly as the contact allows", "in choosing the cells, any more or less N than a stoichiometric face has was priced at whichever end of the semiconductor's range of chemical potentials favours it least", "AlGaN₂ is an ordered crystal, which stands for the alloy with equal parts"], "electron_barrier_eV": 2.19, "hole_barrier_eV": 2.0, "hse06_band_gap_eV": 4.18, "interface_energy_J_per_m2": 2.27, "interface_energy_with_no_reservoir_J_per_m2": 2.31, "values_are": "means over the cells", "cells_without_a_result": 0, "barrier_standard_error_eV": 0.14, "barrier_standard_error_is": "from the 0.27 eV by which such a contact's cells usually scatter", "chemical_potentials_against_the_elements_eV": {"Al": -2.6, "Ga": -0.65, "N": -0.65, "Ni": 0.0}, "cells": [{"contact_face": "(111)", "contact_strains_percent": [3.6, -1.5], "area_angstrom2": 64.1, "formula": "Al32Ga37N68Ni81", "electron_barrier_eV": 2.24, "hole_barrier_eV": 1.94, "interface_energy_J_per_m2": 2.24, "rough_electron_barrier_at_the_opposite_face_eV": 1.82, "k_mesh": [6, 2, 1], "largest_force_eV_per_angstrom": 0.077, "relaxation_settled": true, "thickest_mixed_layer_angstrom": 0.3, "contact_atoms": 81, "contact_atoms_over_3.6_angstrom_from_the_semiconductors": 49, "structure_from_the_learned_potential": {"lattice_angstrom": [[0.0, 5.098, 0.0], [-12.582, 0.0, 0.0], [-1.734, -1.396, 37.079]], "species": ["Ni", "Ni", "Ni", "Ni", "Ni", "Ni", "Ni", "Ni", "Ni", "Ni", "Ni", "Ni", "Ni", "Ni", "Ni", "Ni", "Ni", "Ni", "Ni", "Ni", "Ni", "Ni", "Ga", "Ga", "N", "N", "N", "N", "Ga", "Ga", "N", "N", "Al", "Al", "Al", "Al", "N", "N", "Ga", "N", "N", "N", "N", "Ga", "Ga", "Ga", "Al", "N", "Al", "N", "Al", "N", "Al", "N", "Ga", "N", "Ga", "N", "Ga", "N", "Ga", "N", "Al", "N", "Al", "N", "Al", "N", "Al", "N", "Ga", "N", "Ga", "N", "Ga", "N", "Ga", "N", "Al", "N", "Al", "N", "Al", "N", "Al", "N", "Ga", "N", "Ga", "N", "Ga", "N", "Ga", "N", "Al", "N", "Al", "N", "Al", "N", "Al", "N", "Ga", "N", "Ga", "N", "Ga", "N", "Ga", "N", "Al", "N", "Al", "N", "Al", "N", "Al", "N", "Ga", "N", "Ga", "N", "Ga", "N", "Ga", "N", "Al", "Al", "Al", "Al", "N", "N", "N", "N", "N", "N", "N", "Ga", "Ga", "Ga", "Ga", "N", "N", "N", "N", "Al", "N", "Al", "Al", "Al", "N", "N", "Ga", "Ga", "Ga", "N", "Ga", "N", "Ni", "Ni", "Ni", "Ni", "Ni", "Ga", "Ni", "Ni", "Ni", "Ni", "Ni", "Ni", "Ni", "Ni", "Ni", "Ni", "Ni", "Ni", "Ni", "Ni", "Ni", "Ni", "Ni", "Ni", "Ni", "Ni", "Ni", "Ni", "Ni", "Ni", "Ni", "Ni", "Ni", "Ni", "Ni", "Ni", "Ni", "Ni", "Ni", "Ni", "Ni", "Ni", "Ni", "Ni", "Ni", "Ni", "Ni", "Ni", "Ni", "Ni", "Ni", "Ni", "Ni", "Ni", "Ni", "Ni", "Ni", "Ni", "Ni", "Ni"], "cartesian_positions_angstrom": [[-3.505, 5.073, -13.844], [-5.626, 1.214, -13.809], [-5.632, 3.837, -13.806], [-1.47, 3.735, -13.799], [-7.796, 2.526, -13.798], [-9.869, 1.214, -13.782], [-11.984, 5.043, -13.772], [-7.734, 5.072, -13.771], [-9.888, 3.738, -13.764], [-11.936, 2.428, -13.749], [-3.552, 2.536, -13.758], [-1.462, 1.268, -13.699], [-6.277, 2.532, -11.972], [-12.58, 3.637, -11.907], [-2.017, 4.933, -11.827], [-10.583, 4.955, -11.823], [-4.028, 1.24, -11.814], [-4.072, 3.888, -11.796], [-8.524, 3.909, -11.78], [-8.544, 1.26, -11.79], [-6.302, 5.086, -11.52], [-0.02, 1.122, -11.495], [-10.66, 2.759, -10.656], [-1.922, 2.757, -10.653], [-4.723, 5.191, -10.517], [-7.866, 5.193, -10.511], [-1.527, 0.849, -10.415], [-11.09, 0.863, -10.413], [-7.643, 2.591, -10.182], [-4.919, 2.561, -10.182], [-10.967, 3.271, -8.739], [-1.614, 3.266, -8.738], [-11.027, 0.061, -8.679], [-1.558, 5.153, -8.675], [-4.7, 5.023, -8.591], [-7.88, 5.03, -8.581], [-4.734, 3.149, -8.442], [-7.843, 3.156, -8.437], [-12.58, 2.591, -7.848], [-6.289, 0.535, -7.728], [-3.141, 0.578, -7.743], [-9.444, 0.583, -7.744], [-0.002, 0.619, -7.747], [-9.506, 2.537, -7.698], [-3.074, 2.533, -7.696], [-6.289, 2.468, -7.565], [-6.29, -0.005, -5.868], [-6.29, 3.216, -5.838], [-3.136, 0.007, -5.897], [-3.139, 3.212, -5.902], [-12.581, 0.018, -5.921], [-12.582, 3.212, -5.972], [-9.445, 0.008, -5.897], [-9.443, 3.213, -5.902], [-7.864, 2.55, -4.994], [-7.864, 0.584, -4.994], [-4.718, 2.55, -4.994], [-4.718, 0.584, -4.994], [-1.573, 2.55, -4.994], [-1.573, 0.584, -4.994], [-11.009, 2.55, -4.994], [-11.009, 0.584, -4.994], [-4.718, 0.012, -3.178], [-4.718, 3.217, -3.178], [-1.573, 0.012, -3.178], [-1.573, 3.217, -3.178], [-11.009, 0.012, -3.178], [-11.009, 3.217, -3.178], [-7.864, 0.012, -3.178], [-7.864, 3.217, -3.178], [-6.291, 2.55, -2.27], [-6.291, 0.584, -2.27], [-3.145, 2.55, -2.27], [-3.145, 0.584, -2.27], [-12.582, 2.55, -2.27], [-12.582, 0.584, -2.27], [-9.436, 2.55, -2.27], [-9.436, 0.584, -2.27], [-3.145, 0.012, -0.454], [-3.145, 3.217, -0.454], [-12.582, 0.012, -0.454], [-12.582, 3.217, -0.454], [-9.436, 0.012, -0.454], [-9.436, 3.217, -0.454], [-6.291, 0.012, -0.454], [-6.291, 3.217, -0.454], [-4.718, 2.55, 0.454], [-4.718, 0.584, 0.454], [-1.573, 2.55, 0.454], [-1.573, 0.584, 0.454], [-11.009, 2.55, 0.454], [-11.009, 0.584, 0.454], [-7.864, 2.55, 0.454], [-7.864, 0.584, 0.454], [-1.573, 0.012, 2.27], [-1.573, 3.217, 2.27], [-11.009, 0.012, 2.27], [-11.009, 3.217, 2.27], [-7.864, 0.012, 2.27], [-7.864, 3.217, 2.27], [-4.718, 0.012, 2.27], [-4.718, 3.217, 2.27], [-3.145, 2.55, 3.178], [-3.145, 0.584, 3.178], [-12.582, 2.55, 3.178], [-12.582, 0.584, 3.178], [-9.436, 2.55, 3.178], [-9.436, 0.584, 3.178], [-6.291, 2.55, 3.178], [-6.291, 0.584, 3.178], [-12.582, 0.012, 4.994], [-12.582, 3.217, 4.994], [-9.436, 0.012, 4.994], [-9.436, 3.217, 4.994], [-6.291, 0.012, 4.994], [-6.291, 3.217, 4.994], [-3.145, 0.012, 4.994], [-3.145, 3.217, 4.994], [-1.572, 2.55, 5.897], [-1.571, 0.586, 5.907], [-11.009, 2.55, 5.897], [-11.011, 0.585, 5.907], [-7.863, 2.553, 5.894], [-7.865, 0.59, 5.899], [-4.718, 2.553, 5.894], [-4.718, 0.591, 5.899], [-7.867, 5.119, 7.713], [-4.714, 5.12, 7.713], [-11.012, 5.105, 7.725], [-1.569, 5.106, 7.726], [-4.715, 3.226, 7.71], [-7.866, 3.225, 7.71], [-1.569, 3.212, 7.717], [-11.012, 3.211, 7.718], [-6.291, 0.611, 8.612], [-9.44, 0.588, 8.625], [-3.143, 0.59, 8.626], [-6.29, 2.57, 8.603], [-9.434, 2.545, 8.607], [-3.147, 2.547, 8.607], [0.0, 2.533, 8.61], [-0.001, 0.574, 8.656], [-6.291, 3.282, 10.413], [-9.442, 3.23, 10.42], [-3.138, 3.235, 10.419], [-6.291, 0.071, 10.432], [0.0, 3.196, 10.438], [-9.429, 5.113, 10.454], [-3.152, 5.118, 10.456], [-0.0, 5.081, 10.489], [-7.871, 0.664, 11.287], [-4.713, 0.667, 11.29], [-4.726, 2.618, 11.329], [-7.852, 2.614, 11.33], [-11.007, 2.543, 11.334], [-10.999, 0.56, 11.351], [-1.572, 2.547, 11.335], [-1.584, 0.567, 11.353], [-10.565, 5.011, 13.163], [-2.022, 5.014, 13.161], [-8.317, 0.999, 13.204], [-4.274, 1.011, 13.206], [-0.006, 3.635, 13.42], [-6.302, 4.858, 13.444], [0.0, 1.161, 13.438], [-4.156, 3.651, 13.46], [-6.294, 2.426, 13.468], [-8.445, 3.62, 13.474], [-2.132, 2.412, 13.568], [-10.479, 2.391, 13.57], [-9.057, 4.964, 15.333], [-2.769, 1.058, 15.351], [-0.665, 4.936, 15.365], [-4.807, 2.355, 15.365], [-11.12, 3.707, 15.377], [-6.943, 1.1, 15.397], [-9.007, 2.336, 15.403], [-2.729, 3.712, 15.394], [-11.148, 1.081, 15.406], [-4.842, 4.931, 15.408], [-0.634, 2.387, 15.424], [-6.961, 3.639, 15.452], [-11.777, 4.92, 17.375], [-11.761, 2.383, 17.374], [-1.286, 1.103, 17.362], [-3.377, 4.93, 17.376], [-1.278, 3.656, 17.371], [-3.37, 2.378, 17.346], [-5.474, 1.114, 17.358], [-7.584, 4.932, 17.37], [-5.474, 3.645, 17.367], [-7.584, 2.366, 17.405], [-9.681, 1.096, 17.369], [-9.668, 3.658, 17.35], [-12.411, 1.101, 19.35], [-12.407, 3.642, 19.354], [-1.925, 2.38, 19.348], [-4.01, 1.11, 19.336], [-1.919, 4.922, 19.346], [-4.013, 3.657, 19.336], [-6.111, 2.379, 19.34], [-8.218, 1.099, 19.356], [-6.109, 4.938, 19.331], [-8.215, 3.657, 19.347], [-10.307, 2.376, 19.349], [-10.313, 4.913, 19.347], [-0.476, 2.365, 21.337], [-0.466, 4.913, 21.323], [-2.57, 3.66, 21.341], [-4.645, 2.379, 21.297], [-2.551, 1.087, 21.323], [-4.642, 4.956, 21.312], [-6.735, 3.668, 21.288], [-8.846, 2.386, 21.326], [-6.744, 1.116, 21.319], [-8.849, 4.932, 21.326], [-10.95, 3.633, 21.338], [-10.956, 1.09, 21.31]]}, "structure_relaxed_in_r2scan": {"lattice_angstrom": [[0.0, 5.098, 0.0], [-12.582, 0.0, 0.0], [-1.807, -1.403, 37.211]], "species": ["Ni", "Ni", "Ni", "Ni", "Ni", "Ni", "Ni", "Ni", "Ni", "Ni", "Ni", "Ni", "Ni", "Ni", "Ni", "Ni", "Ni", "Ni", "Ni", "Ni", "Ni", "Ni", "Ga", "Ga", "N", "N", "N", "N", "Ga", "Ga", "N", "N", "Al", "Al", "Al", "Al", "N", "N", "Ga", "N", "N", "N", "N", "Ga", "Ga", "Ga", "Al", "N", "Al", "N", "Al", "N", "Al", "N", "Ga", "N", "Ga", "N", "Ga", "N", "Ga", "N", "Al", "N", "Al", "N", "Al", "N", "Al", "N", "Ga", "N", "Ga", "N", "Ga", "N", "Ga", "N", "Al", "N", "Al", "N", "Al", "N", "Al", "N", "Ga", "N", "Ga", "N", "Ga", "N", "Ga", "N", "Al", "N", "Al", "N", "Al", "N", "Al", "N", "Ga", "N", "Ga", "N", "Ga", "N", "Ga", "N", "Al", "N", "Al", "N", "Al", "N", "Al", "N", "Ga", "N", "Ga", "N", "Ga", "N", "Ga", "N", "Al", "Al", "Al", "Al", "N", "N", "N", "N", "N", "N", "N", "Ga", "Ga", "Ga", "Ga", "N", "N", "N", "N", "Al", "N", "Al", "Al", "Al", "N", "N", "Ga", "Ga", "Ga", "N", "Ga", "N", "Ni", "Ni", "Ni", "Ni", "Ni", "Ga", "Ni", "Ni", "Ni", "Ni", "Ni", "Ni", "Ni", "Ni", "Ni", "Ni", "Ni", "Ni", "Ni", "Ni", "Ni", "Ni", "Ni", "Ni", "Ni", "Ni", "Ni", "Ni", "Ni", "Ni", "Ni", "Ni", "Ni", "Ni", "Ni", "Ni", "Ni", "Ni", "Ni", "Ni", "Ni", "Ni", "Ni", "Ni", "Ni", "Ni", "Ni", "Ni", "Ni", "Ni", "Ni", "Ni", "Ni", "Ni", "Ni", "Ni", "Ni", "Ni", "Ni", "Ni"], "cartesian_positions_angstrom": [[-3.507, 5.06, -13.876], [-5.623, 1.221, -13.837], [-5.63, 3.842, -13.836], [-1.458, 3.727, -13.837], [-7.785, 2.526, -13.846], [-9.866, 1.198, -13.847], [-11.96, 5.045, -13.805], [-7.738, 5.064, -13.803], [-9.864, 3.723, -13.8], [-11.937, 2.436, -13.808], [-3.542, 2.55, -13.822], [-1.454, 1.24, -13.761], [-6.287, 2.568, -12.006], [-12.578, 3.628, -11.935], [-2.011, 4.944, -11.855], [-10.579, 4.952, -11.854], [-4.016, 1.265, -11.889], [-4.085, 3.906, -11.779], [-8.508, 3.939, -11.764], [-8.545, 1.292, -11.871], [-6.304, 5.116, -11.525], [-0.011, 1.144, -11.522], [-10.66, 2.759, -10.634], [-1.924, 2.756, -10.64], [-4.716, 5.284, -10.487], [-7.881, 5.286, -10.478], [-1.522, 0.857, -10.414], [-11.08, 0.866, -10.414], [-7.641, 2.54, -10.185], [-4.934, 2.493, -10.188], [-10.97, 3.287, -8.718], [-1.614, 3.282, -8.721], [-11.027, 0.078, -8.683], [-1.562, 5.171, -8.681], [-4.7, 5.021, -8.602], [-7.886, 5.032, -8.592], [-4.737, 3.143, -8.455], [-7.844, 3.154, -8.444], [-12.583, 2.598, -7.847], [-6.29, 0.53, -7.715], [-3.141, 0.582, -7.73], [-9.448, 0.589, -7.728], [-0.003, 0.63, -7.74], [-9.504, 2.541, -7.697], [-3.08, 2.536, -7.698], [-6.289, 2.466, -7.57], [-6.29, -0.007, -5.877], [-6.29, 3.212, -5.835], [-3.136, 0.008, -5.903], [-3.14, 3.212, -5.895], [-12.582, 0.021, -5.928], [-12.582, 3.214, -5.964], [-9.447, 0.01, -5.902], [-9.442, 3.214, -5.894], [-7.864, 2.55, -4.994], [-7.864, 0.584, -4.994], [-4.718, 2.55, -4.994], [-4.718, 0.584, -4.994], [-1.573, 2.55, -4.994], [-1.573, 0.584, -4.994], [-11.009, 2.55, -4.994], [-11.009, 0.584, -4.994], [-4.718, 0.012, -3.178], [-4.718, 3.217, -3.178], [-1.573, 0.012, -3.178], [-1.573, 3.217, -3.178], [-11.009, 0.012, -3.178], [-11.009, 3.217, -3.178], [-7.864, 0.012, -3.178], [-7.864, 3.217, -3.178], [-6.291, 2.55, -2.27], [-6.291, 0.584, -2.27], [-3.145, 2.55, -2.27], [-3.145, 0.584, -2.27], [-12.582, 2.55, -2.27], [-12.582, 0.584, -2.27], [-9.436, 2.55, -2.27], [-9.436, 0.584, -2.27], [-3.145, 0.012, -0.454], [-3.145, 3.217, -0.454], [-12.582, 0.012, -0.454], [-12.582, 3.217, -0.454], [-9.436, 0.012, -0.454], [-9.436, 3.217, -0.454], [-6.291, 0.012, -0.454], [-6.291, 3.217, -0.454], [-4.718, 2.55, 0.454], [-4.718, 0.584, 0.454], [-1.573, 2.55, 0.454], [-1.573, 0.584, 0.454], [-11.009, 2.55, 0.454], [-11.009, 0.584, 0.454], [-7.864, 2.55, 0.454], [-7.864, 0.584, 0.454], [-1.573, 0.012, 2.27], [-1.573, 3.217, 2.27], [-11.009, 0.012, 2.27], [-11.009, 3.217, 2.27], [-7.864, 0.012, 2.27], [-7.864, 3.217, 2.27], [-4.718, 0.012, 2.27], [-4.718, 3.217, 2.27], [-3.145, 2.55, 3.178], [-3.145, 0.584, 3.178], [-12.582, 2.55, 3.178], [-12.582, 0.584, 3.178], [-9.436, 2.55, 3.178], [-9.436, 0.584, 3.178], [-6.291, 2.55, 3.178], [-6.291, 0.584, 3.178], [-12.582, 0.012, 4.994], [-12.582, 3.217, 4.994], [-9.436, 0.012, 4.994], [-9.436, 3.217, 4.994], [-6.291, 0.012, 4.994], [-6.291, 3.217, 4.994], [-3.145, 0.012, 4.994], [-3.145, 3.217, 4.994], [-1.572, 2.55, 5.896], [-1.571, 0.588, 5.898], [-11.009, 2.55, 5.896], [-11.01, 0.589, 5.898], [-7.863, 2.553, 5.895], [-7.864, 0.593, 5.893], [-4.719, 2.553, 5.895], [-4.718, 0.593, 5.893], [-7.867, 5.124, 7.71], [-4.716, 5.124, 7.71], [-11.011, 5.112, 7.716], [-1.571, 5.111, 7.717], [-4.718, 3.23, 7.704], [-7.865, 3.23, 7.704], [-1.57, 3.217, 7.711], [-11.013, 3.217, 7.711], [-6.291, 0.618, 8.6], [-9.441, 0.599, 8.608], [-3.143, 0.598, 8.608], [-6.291, 2.574, 8.604], [-9.434, 2.553, 8.603], [-3.15, 2.553, 8.602], [-0.001, 2.54, 8.605], [-0.0, 0.585, 8.63], [-6.291, 3.29, 10.407], [-9.445, 3.249, 10.407], [-3.141, 3.248, 10.405], [-6.291, 0.083, 10.428], [-0.002, 3.214, 10.429], [-9.44, 5.132, 10.442], [-3.147, 5.131, 10.442], [-0.001, 5.099, 10.462], [-7.878, 0.683, 11.252], [-4.706, 0.681, 11.26], [-4.725, 2.618, 11.33], [-7.858, 2.62, 11.327], [-11.006, 2.554, 11.323], [-11.012, 0.586, 11.323], [-1.581, 2.552, 11.322], [-1.573, 0.585, 11.318], [-10.521, 4.956, 13.17], [-2.002, 4.964, 13.17], [-8.289, 0.998, 13.211], [-4.228, 1.014, 13.221], [0.044, 3.583, 13.43], [-6.262, 4.862, 13.475], [0.039, 1.117, 13.418], [-4.13, 3.623, 13.484], [-6.25, 2.424, 13.487], [-8.384, 3.605, 13.499], [-2.096, 2.397, 13.576], [-10.418, 2.378, 13.563], [-9.026, 4.941, 15.356], [-2.738, 1.051, 15.375], [-0.63, 4.914, 15.38], [-4.794, 2.344, 15.391], [-11.098, 3.679, 15.382], [-6.916, 1.103, 15.433], [-8.99, 2.323, 15.43], [-2.71, 3.691, 15.42], [-11.107, 1.068, 15.412], [-4.799, 4.919, 15.445], [-0.611, 2.362, 15.424], [-6.943, 3.624, 15.493], [-11.77, 4.909, 17.4], [-11.759, 2.366, 17.401], [-1.282, 1.09, 17.388], [-3.369, 4.917, 17.421], [-1.27, 3.642, 17.407], [-3.368, 2.366, 17.39], [-5.468, 1.101, 17.405], [-7.58, 4.922, 17.416], [-5.467, 3.638, 17.414], [-7.58, 2.359, 17.45], [-9.676, 1.084, 17.402], [-9.668, 3.646, 17.389], [-12.427, 1.092, 19.401], [-12.42, 3.63, 19.399], [-1.938, 2.368, 19.402], [-4.03, 1.1, 19.403], [-1.938, 4.912, 19.397], [-4.03, 3.645, 19.393], [-6.132, 2.368, 19.405], [-8.236, 1.093, 19.41], [-6.132, 4.929, 19.394], [-8.23, 3.648, 19.414], [-10.322, 2.366, 19.404], [-10.33, 4.907, 19.397], [-0.516, 2.357, 21.408], [-0.512, 4.904, 21.383], [-2.608, 3.646, 21.414], [-4.688, 2.38, 21.371], [-2.593, 1.077, 21.396], [-4.689, 4.94, 21.389], [-6.784, 3.66, 21.376], [-8.886, 2.379, 21.407], [-6.79, 1.107, 21.402], [-8.892, 4.921, 21.405], [-10.997, 3.62, 21.401], [-10.997, 1.076, 21.381]]}}, {"contact_face": "(100)", "contact_strains_percent": [3.6, 2.3], "area_angstrom2": 64.1, "formula": "Al36Ga41N76Ni79", "electron_barrier_eV": 2.1, "hole_barrier_eV": 2.08, "interface_energy_J_per_m2": 2.18, "rough_electron_barrier_at_the_opposite_face_eV": 1.79, "k_mesh": [6, 2, 1], "largest_force_eV_per_angstrom": 0.079, "relaxation_settled": true, "thickest_mixed_layer_angstrom": 0.0, "contact_atoms": 79, "contact_atoms_over_3.6_angstrom_from_the_semiconductors": 47, "structure_from_the_learned_potential": {"lattice_angstrom": [[0.0, 5.098, 0.0], [-12.582, 0.0, 0.0], [-3.135, 1.107, 39.593]], "species": ["Ni", "Ni", "Ni", "Ni", "Ni", "Ni", "Ni", "Ni", "Ni", "Ni", "Ni", "Ni", "Ni", "Ni", "Ni", "Ni", "Ni", "Ni", "Ni", "Ni", "Ni", "Ni", "Ni", "Ni", "Ni", "Ni", "Ni", "Ni", "Ni", "Ni", "N", "N", "Ga", "Ga", "Ga", "Ga", "N", "N", "Al", "Al", "N", "N", "Al", "Al", "N", "N", "N", "Ga", "N", "N", "Ga", "Ga", "N", "Ga", "Al", "N", "Al", "Al", "N", "N", "Al", "N", "N", "N", "N", "N", "Ga", "Ga", "Ga", "Ga", "Al", "N", "Al", "N", "Al", "N", "Al", "N", "Ga", "N", "Ga", "N", "Ga", "N", "Ga", "N", "Al", "N", "Al", "N", "Al", "N", "Al", "N", "Ga", "N", "Ga", "N", "Ga", "N", "Ga", "N", "Al", "N", "Al", "N", "Al", "N", "Al", "N", "Ga", "N", "Ga", "N", "Ga", "N", "Ga", "N", "Al", "N", "Al", "N", "Al", "N", "Al", "N", "Ga", "N", "Ga", "N", "Ga", "N", "Ga", "N", "Al", "N", "Al", "N", "Al", "N", "Al", "N", "Ga", "N", "Ga", "N", "Ga", "N", "Ga", "N", "Al", "Al", "Al", "Al", "N", "N", "N", "N", "N", "N", "Ga", "Ga", "Ga", "Ga", "N", "N", "Al", "Al", "N", "N", "N", "N", "Al", "Al", "N", "N", "N", "Ga", "Ga", "Ga", "Ga", "N", "Ni", "Ni", "Ni", "Ni", "Ga", "Ni", "Ni", "Ni", "Ni", "Ni", "Ni", "Ni", "Ni", "Ni", "Ni", "Ni", "Ni", "Ni", "Ni", "Ni", "Ni", "Ni", "Ni", "Ni", "Ni", "Ni", "Ni", "Ni", "Ni", "Ni", "Ni", "Ni", "Ni", "Ni", "Ni", "Ni", "Ni", "Ni", "Ni", "Ni", "Ni", "Ni", "Ni", "Ni", "Ni", "Ni", "Ni", "Ni", "Ni", "Ni"], "cartesian_positions_angstrom": [[-0.262, 0.747, -18.195], [-2.886, 0.747, -18.195], [-2.881, 3.278, -18.112], [-0.267, 3.279, -18.112], [-10.32, 0.736, -18.068], [-5.409, 0.736, -18.067], [-5.402, 3.275, -17.998], [-10.328, 3.275, -17.997], [-7.865, 0.728, -17.977], [-7.864, 3.276, -17.912], [-1.574, 4.65, -16.641], [-1.574, 1.928, -16.588], [-11.607, 4.628, -16.484], [-4.123, 4.628, -16.485], [-11.626, 1.926, -16.456], [-4.102, 1.926, -16.456], [-9.142, 4.623, -16.271], [-6.588, 4.623, -16.271], [-6.586, 1.919, -16.269], [-9.144, 1.919, -16.269], [-0.398, 3.32, -15.135], [-2.75, 3.32, -15.133], [-10.541, 3.266, -14.848], [-5.188, 3.266, -14.846], [-7.865, 3.262, -14.794], [-0.422, 0.658, -14.801], [-2.728, 0.657, -14.801], [-5.116, 0.532, -14.281], [-10.616, 0.531, -14.277], [-7.866, 0.526, -14.259], [-3.544, 0.645, -13.168], [-12.187, 0.645, -13.167], [-12.198, 2.585, -13.168], [-3.533, 2.584, -13.167], [-9.288, 2.573, -13.076], [-6.444, 2.572, -13.075], [-6.464, 0.624, -13.031], [-9.267, 0.624, -13.03], [-3.205, 5.103, -11.419], [-12.522, 5.103, -11.418], [-3.187, 3.214, -11.404], [-12.541, 3.215, -11.405], [-6.322, 5.089, -11.28], [-9.404, 5.088, -11.28], [-9.413, 3.209, -11.284], [-6.314, 3.209, -11.284], [-1.573, 0.571, -10.575], [-1.573, 2.537, -10.546], [-10.999, 0.576, -10.429], [-4.73, 0.577, -10.429], [-11.0, 2.529, -10.409], [-4.728, 2.53, -10.408], [-7.864, 0.575, -10.361], [-7.864, 2.521, -10.351], [-1.572, 5.104, -8.694], [-1.573, 3.202, -8.715], [-11.013, 5.102, -8.609], [-4.714, 5.102, -8.609], [-11.012, 3.209, -8.618], [-4.716, 3.209, -8.618], [-7.863, 5.098, -8.56], [-7.864, 3.209, -8.57], [-3.126, 0.58, -7.746], [-0.021, 0.58, -7.746], [-6.279, 0.581, -7.697], [-9.449, 0.581, -7.697], [-0.02, 2.547, -7.735], [-3.126, 2.547, -7.735], [-9.448, 2.541, -7.688], [-6.28, 2.541, -7.687], [-6.287, 0.008, -5.882], [-6.288, 3.214, -5.89], [-3.139, 0.011, -5.909], [-3.141, 3.21, -5.921], [-12.587, 0.011, -5.909], [-12.587, 3.21, -5.921], [-9.439, 0.008, -5.882], [-9.439, 3.214, -5.891], [-7.864, 2.55, -4.994], [-7.864, 0.584, -4.994], [-4.718, 2.55, -4.994], [-4.718, 0.584, -4.994], [-1.573, 2.55, -4.994], [-1.573, 0.584, -4.994], [-11.009, 2.55, -4.994], [-11.009, 0.584, -4.994], [-4.718, 0.012, -3.178], [-4.718, 3.217, -3.178], [-1.573, 0.012, -3.178], [-1.573, 3.217, -3.178], [-11.009, 0.012, -3.178], [-11.009, 3.217, -3.178], [-7.864, 0.012, -3.178], [-7.864, 3.217, -3.178], [-6.291, 2.55, -2.27], [-6.291, 0.584, -2.27], [-3.145, 2.55, -2.27], [-3.145, 0.584, -2.27], [-12.582, 2.55, -2.27], [-12.582, 0.584, -2.27], [-9.436, 2.55, -2.27], [-9.436, 0.584, -2.27], [-3.145, 0.012, -0.454], [-3.145, 3.217, -0.454], [-12.582, 0.012, -0.454], [-12.582, 3.217, -0.454], [-9.436, 0.012, -0.454], [-9.436, 3.217, -0.454], [-6.291, 0.012, -0.454], [-6.291, 3.217, -0.454], [-4.718, 2.55, 0.454], [-4.718, 0.584, 0.454], [-1.573, 2.55, 0.454], [-1.573, 0.584, 0.454], [-11.009, 2.55, 0.454], [-11.009, 0.584, 0.454], [-7.864, 2.55, 0.454], [-7.864, 0.584, 0.454], [-1.573, 0.012, 2.27], [-1.573, 3.217, 2.27], [-11.009, 0.012, 2.27], [-11.009, 3.217, 2.27], [-7.864, 0.012, 2.27], [-7.864, 3.217, 2.27], [-4.718, 0.012, 2.27], [-4.718, 3.217, 2.27], [-3.145, 2.55, 3.178], [-3.145, 0.584, 3.178], [-12.582, 2.55, 3.178], [-12.582, 0.584, 3.178], [-9.436, 2.55, 3.178], [-9.436, 0.584, 3.178], [-6.291, 2.55, 3.178], [-6.291, 0.584, 3.178], [-12.582, 0.012, 4.994], [-12.582, 3.217, 4.994], [-9.436, 0.012, 4.994], [-9.436, 3.217, 4.994], [-6.291, 0.012, 4.994], [-6.291, 3.217, 4.994], [-3.145, 0.012, 4.994], [-3.145, 3.217, 4.994], [-1.571, 2.552, 5.896], [-1.569, 0.588, 5.905], [-11.009, 2.55, 5.894], [-11.009, 0.587, 5.91], [-7.865, 2.552, 5.896], [-7.868, 0.588, 5.906], [-4.718, 2.551, 5.894], [-4.719, 0.589, 5.896], [-4.718, 5.114, 7.705], [-1.562, 5.112, 7.719], [-7.872, 5.112, 7.719], [-11.008, 5.108, 7.725], [-11.008, 3.215, 7.715], [-7.874, 3.218, 7.718], [-4.718, 3.22, 7.714], [-1.562, 3.218, 7.718], [-3.142, 0.594, 8.604], [-6.294, 0.594, 8.607], [-3.14, 2.551, 8.601], [-6.295, 2.551, 8.602], [-12.573, 2.543, 8.613], [-9.443, 2.543, 8.612], [-12.57, 0.585, 8.653], [-9.447, 0.585, 8.654], [-3.138, 5.126, 10.419], [-6.295, 5.126, 10.422], [-3.134, 3.245, 10.42], [-6.302, 3.245, 10.421], [-9.456, 3.229, 10.431], [-12.56, 3.229, 10.432], [-12.579, 5.106, 10.479], [-9.436, 5.106, 10.479], [-4.716, 0.65, 11.246], [-1.583, 0.627, 11.283], [-7.853, 0.627, 11.29], [-4.717, 2.611, 11.312], [-1.548, 2.572, 11.332], [-7.886, 2.572, 11.334], [-11.007, 2.584, 11.398], [-11.008, 0.606, 11.438], [-9.814, 0.553, 13.12], [-2.031, 0.536, 13.15], [-7.378, 0.538, 13.152], [-12.175, 0.555, 13.128], [-4.708, 0.457, 13.188], [-9.708, 3.129, 13.373], [-12.284, 3.131, 13.379], [-7.202, 3.122, 13.492], [-2.206, 3.122, 13.496], [-4.706, 3.082, 13.595], [-10.995, 1.823, 14.904], [-8.516, 1.791, 14.929], [-10.996, 4.427, 14.92], [-0.896, 1.79, 14.931], [-3.409, 1.744, 14.964], [-6.004, 1.744, 14.965], [-8.512, 4.449, 14.946], [-0.902, 4.451, 14.949], [-3.412, 4.463, 14.986], [-6.003, 4.462, 14.987], [-4.707, 3.102, 16.571], [-2.16, 3.108, 16.58], [-7.254, 3.108, 16.58], [-12.239, 3.116, 16.56], [-9.756, 3.115, 16.561], [-9.761, 0.578, 16.595], [-12.234, 0.578, 16.596], [-4.708, 0.572, 16.65], [-7.262, 0.575, 16.644], [-2.154, 0.575, 16.646], [-8.532, 4.381, 18.233], [-5.99, 4.377, 18.232], [-3.426, 4.377, 18.233], [-0.884, 4.38, 18.233], [-10.999, 4.384, 18.234], [-8.532, 1.851, 18.253], [-5.99, 1.852, 18.254], [-3.426, 1.852, 18.255], [-0.884, 1.851, 18.253], [-10.999, 1.849, 18.251], [-7.292, 3.134, 19.865], [-4.708, 3.136, 19.855], [-2.124, 3.134, 19.865], [-12.218, 3.129, 19.923], [-9.78, 3.13, 19.923], [-7.288, 0.55, 19.864], [-4.708, 0.55, 19.853], [-2.128, 0.55, 19.864], [-12.221, 0.549, 19.917], [-9.778, 0.549, 19.917]]}, "structure_relaxed_in_r2scan": {"lattice_angstrom": [[0.0, 5.098, 0.0], [-12.582, 0.0, 0.0], [-3.134, 1.103, 39.814]], "species": ["Ni", "Ni", "Ni", "Ni", "Ni", "Ni", "Ni", "Ni", "Ni", "Ni", "Ni", "Ni", "Ni", "Ni", "Ni", "Ni", "Ni", "Ni", "Ni", "Ni", "Ni", "Ni", "Ni", "Ni", "Ni", "Ni", "Ni", "Ni", "Ni", "Ni", "N", "N", "Ga", "Ga", "Ga", "Ga", "N", "N", "Al", "Al", "N", "N", "Al", "Al", "N", "N", "N", "Ga", "N", "N", "Ga", "Ga", "N", "Ga", "Al", "N", "Al", "Al", "N", "N", "Al", "N", "N", "N", "N", "N", "Ga", "Ga", "Ga", "Ga", "Al", "N", "Al", "N", "Al", "N", "Al", "N", "Ga", "N", "Ga", "N", "Ga", "N", "Ga", "N", "Al", "N", "Al", "N", "Al", "N", "Al", "N", "Ga", "N", "Ga", "N", "Ga", "N", "Ga", "N", "Al", "N", "Al", "N", "Al", "N", "Al", "N", "Ga", "N", "Ga", "N", "Ga", "N", "Ga", "N", "Al", "N", "Al", "N", "Al", "N", "Al", "N", "Ga", "N", "Ga", "N", "Ga", "N", "Ga", "N", "Al", "N", "Al", "N", "Al", "N", "Al", "N", "Ga", "N", "Ga", "N", "Ga", "N", "Ga", "N", "Al", "Al", "Al", "Al", "N", "N", "N", "N", "N", "N", "Ga", "Ga", "Ga", "Ga", "N", "N", "Al", "Al", "N", "N", "N", "N", "Al", "Al", "N", "N", "N", "Ga", "Ga", "Ga", "Ga", "N", "Ni", "Ni", "Ni", "Ni", "Ga", "Ni", "Ni", "Ni", "Ni", "Ni", "Ni", "Ni", "Ni", "Ni", "Ni", "Ni", "Ni", "Ni", "Ni", "Ni", "Ni", "Ni", "Ni", "Ni", "Ni", "Ni", "Ni", "Ni", "Ni", "Ni", "Ni", "Ni", "Ni", "Ni", "Ni", "Ni", "Ni", "Ni", "Ni", "Ni", "Ni", "Ni", "Ni", "Ni", "Ni", "Ni", "Ni", "Ni", "Ni", "Ni"], "cartesian_positions_angstrom": [[-0.276, 0.759, -18.235], [-2.872, 0.759, -18.235], [-2.871, 3.289, -18.163], [-0.276, 3.289, -18.163], [-10.338, 0.747, -18.128], [-5.391, 0.747, -18.128], [-5.385, 3.284, -18.065], [-10.344, 3.284, -18.065], [-7.864, 0.738, -18.05], [-7.864, 3.282, -18.003], [-1.574, 4.664, -16.65], [-1.573, 1.956, -16.597], [-11.62, 4.639, -16.508], [-4.108, 4.639, -16.508], [-11.632, 1.945, -16.474], [-4.096, 1.945, -16.473], [-9.142, 4.624, -16.342], [-6.587, 4.624, -16.342], [-6.59, 1.937, -16.326], [-9.138, 1.937, -16.325], [-0.39, 3.342, -15.128], [-2.757, 3.342, -15.128], [-10.52, 3.296, -14.869], [-5.208, 3.296, -14.869], [-7.864, 3.297, -14.825], [-0.42, 0.668, -14.784], [-2.727, 0.668, -14.784], [-5.151, 0.53, -14.3], [-10.578, 0.53, -14.3], [-7.864, 0.523, -14.262], [-3.585, 0.65, -13.151], [-12.143, 0.649, -13.152], [-12.175, 2.578, -13.166], [-3.554, 2.578, -13.166], [-9.271, 2.591, -13.077], [-6.458, 2.591, -13.077], [-6.477, 0.646, -13.019], [-9.252, 0.646, -13.019], [-3.211, 5.106, -11.42], [-12.516, 5.106, -11.42], [-3.189, 3.218, -11.394], [-12.538, 3.218, -11.393], [-6.324, 5.099, -11.278], [-9.404, 5.099, -11.278], [-9.414, 3.22, -11.27], [-6.314, 3.22, -11.27], [-1.573, 0.573, -10.565], [-1.573, 2.536, -10.552], [-10.996, 0.583, -10.413], [-4.731, 0.583, -10.413], [-11.0, 2.532, -10.407], [-4.727, 2.532, -10.407], [-7.864, 0.586, -10.346], [-7.864, 2.529, -10.349], [-1.573, 5.103, -8.699], [-1.573, 3.201, -8.71], [-11.012, 5.102, -8.608], [-4.715, 5.102, -8.608], [-11.011, 3.21, -8.609], [-4.716, 3.21, -8.609], [-7.864, 5.1, -8.558], [-7.864, 3.211, -8.559], [-3.125, 0.58, -7.741], [-0.021, 0.58, -7.741], [-6.279, 0.582, -7.689], [-9.448, 0.582, -7.689], [-0.021, 2.545, -7.737], [-3.124, 2.545, -7.737], [-9.448, 2.54, -7.687], [-6.279, 2.54, -7.687], [-6.287, 0.007, -5.883], [-6.288, 3.214, -5.887], [-3.139, 0.01, -5.912], [-3.141, 3.209, -5.919], [-12.588, 0.01, -5.912], [-12.586, 3.209, -5.919], [-9.44, 0.007, -5.883], [-9.439, 3.214, -5.887], [-7.864, 2.55, -4.994], [-7.864, 0.584, -4.994], [-4.718, 2.55, -4.994], [-4.718, 0.584, -4.994], [-1.573, 2.55, -4.994], [-1.573, 0.584, -4.994], [-11.009, 2.55, -4.994], [-11.009, 0.584, -4.994], [-4.718, 0.012, -3.178], [-4.718, 3.217, -3.178], [-1.573, 0.012, -3.178], [-1.573, 3.217, -3.178], [-11.009, 0.012, -3.178], [-11.009, 3.217, -3.178], [-7.864, 0.012, -3.178], [-7.864, 3.217, -3.178], [-6.291, 2.55, -2.27], [-6.291, 0.584, -2.27], [-3.145, 2.55, -2.27], [-3.145, 0.584, -2.27], [-12.582, 2.55, -2.27], [-12.582, 0.584, -2.27], [-9.436, 2.55, -2.27], [-9.436, 0.584, -2.27], [-3.145, 0.012, -0.454], [-3.145, 3.217, -0.454], [-12.582, 0.012, -0.454], [-12.582, 3.217, -0.454], [-9.436, 0.012, -0.454], [-9.436, 3.217, -0.454], [-6.291, 0.012, -0.454], [-6.291, 3.217, -0.454], [-4.718, 2.55, 0.454], [-4.718, 0.584, 0.454], [-1.573, 2.55, 0.454], [-1.573, 0.584, 0.454], [-11.009, 2.55, 0.454], [-11.009, 0.584, 0.454], [-7.864, 2.55, 0.454], [-7.864, 0.584, 0.454], [-1.573, 0.012, 2.27], [-1.573, 3.217, 2.27], [-11.009, 0.012, 2.27], [-11.009, 3.217, 2.27], [-7.864, 0.012, 2.27], [-7.864, 3.217, 2.27], [-4.718, 0.012, 2.27], [-4.718, 3.217, 2.27], [-3.145, 2.55, 3.178], [-3.145, 0.584, 3.178], [-12.582, 2.55, 3.178], [-12.582, 0.584, 3.178], [-9.436, 2.55, 3.178], [-9.436, 0.584, 3.178], [-6.291, 2.55, 3.178], [-6.291, 0.584, 3.178], [-12.582, 0.012, 4.994], [-12.582, 3.217, 4.994], [-9.436, 0.012, 4.994], [-9.436, 3.217, 4.994], [-6.291, 0.012, 4.994], [-6.291, 3.217, 4.994], [-3.145, 0.012, 4.994], [-3.145, 3.217, 4.994], [-1.571, 2.55, 5.895], [-1.569, 0.589, 5.896], [-11.009, 2.549, 5.895], [-11.009, 0.588, 5.898], [-7.865, 2.55, 5.895], [-7.867, 0.589, 5.896], [-4.718, 2.55, 5.893], [-4.718, 0.59, 5.889], [-4.718, 5.113, 7.701], [-1.565, 5.11, 7.71], [-7.871, 5.11, 7.71], [-11.009, 5.106, 7.712], [-11.009, 3.214, 7.71], [-7.873, 3.216, 7.71], [-4.718, 3.22, 7.706], [-1.563, 3.216, 7.71], [-3.141, 0.594, 8.589], [-6.295, 0.594, 8.59], [-3.142, 2.549, 8.599], [-6.294, 2.549, 8.599], [-12.575, 2.541, 8.611], [-9.442, 2.541, 8.611], [-12.572, 0.586, 8.624], [-9.445, 0.586, 8.624], [-3.135, 5.125, 10.408], [-6.301, 5.124, 10.41], [-3.133, 3.246, 10.404], [-6.303, 3.246, 10.404], [-9.452, 3.23, 10.424], [-12.564, 3.23, 10.425], [-12.571, 5.109, 10.45], [-9.446, 5.109, 10.448], [-4.717, 0.651, 11.215], [-1.57, 0.63, 11.254], [-7.866, 0.629, 11.259], [-4.718, 2.614, 11.31], [-1.557, 2.566, 11.33], [-7.879, 2.567, 11.333], [-11.008, 2.567, 11.385], [-11.008, 0.61, 11.378], [-9.803, 0.567, 13.137], [-2.043, 0.561, 13.147], [-7.373, 0.56, 13.148], [-12.196, 0.568, 13.143], [-4.709, 0.463, 13.168], [-9.722, 3.127, 13.402], [-12.276, 3.128, 13.406], [-7.216, 3.132, 13.511], [-2.198, 3.132, 13.514], [-4.707, 3.086, 13.598], [-10.997, 1.834, 14.944], [-8.517, 1.802, 14.972], [-10.997, 4.427, 14.947], [-0.899, 1.802, 14.974], [-3.405, 1.753, 14.992], [-6.011, 1.753, 14.992], [-8.516, 4.455, 14.977], [-0.899, 4.456, 14.98], [-3.407, 4.47, 15.003], [-6.009, 4.469, 15.003], [-4.708, 3.112, 16.618], [-2.168, 3.116, 16.64], [-7.247, 3.116, 16.64], [-12.249, 3.124, 16.635], [-9.746, 3.123, 16.635], [-9.762, 0.58, 16.658], [-12.234, 0.58, 16.659], [-4.708, 0.575, 16.699], [-7.263, 0.575, 16.695], [-2.153, 0.575, 16.696], [-8.518, 4.386, 18.331], [-5.983, 4.38, 18.316], [-3.432, 4.38, 18.317], [-0.897, 4.386, 18.331], [-10.998, 4.388, 18.331], [-8.518, 1.855, 18.346], [-5.985, 1.859, 18.332], [-3.43, 1.859, 18.333], [-0.896, 1.855, 18.346], [-10.998, 1.857, 18.344], [-7.273, 3.135, 19.997], [-4.708, 3.138, 19.986], [-2.142, 3.135, 19.996], [-12.227, 3.133, 20.046], [-9.769, 3.133, 20.046], [-7.267, 0.558, 19.991], [-4.708, 0.558, 19.974], [-2.148, 0.558, 19.991], [-12.231, 0.557, 20.038], [-9.765, 0.557, 20.038]]}}, {"contact_face": "(110)", "contact_strains_percent": [-0.4, -5.9], "area_angstrom2": 64.1, "formula": "Al36Ga40N76Ni77", "electron_barrier_eV": 2.11, "hole_barrier_eV": 2.08, "interface_energy_J_per_m2": 2.36, "rough_electron_barrier_at_the_opposite_face_eV": 1.66, "k_mesh": [4, 4, 1], "largest_force_eV_per_angstrom": 0.092, "relaxation_settled": true, "thickest_mixed_layer_angstrom": 0.0, "contact_atoms": 77, "contact_atoms_over_3.6_angstrom_from_the_semiconductors": 48, "structure_from_the_learned_potential": {"lattice_angstrom": [[6.291, 5.098, 0.0], [-6.291, 5.098, 0.0], [-3.345, 2.234, 38.65]], "species": ["Ni", "Ni", "Ni", "Ni", "Ni", "Ni", "Ni", "Ni", "Ni", "Ni", "Ni", "Ni", "Ni", "Ni", "Ni", "Ni", "Ni", "Ni", "Ni", "Ni", "Ni", "Ni", "Ni", "Ni", "Ni", "Ga", "N", "Ga", "Ga", "N", "Ga", "N", "N", "N", "N", "Al", "N", "Al", "N", "Al", "Al", "Ga", "N", "Ga", "N", "Ga", "Ga", "N", "N", "N", "N", "Al", "Al", "N", "N", "Al", "Al", "N", "N", "N", "N", "Ga", "Ga", "Ga", "Ga", "Al", "N", "Al", "N", "Al", "N", "Al", "N", "Ga", "N", "Ga", "N", "Ga", "N", "Ga", "N", "Al", "N", "Al", "N", "Al", "N", "Al", "N", "Ga", "N", "Ga", "N", "Ga", "N", "Ga", "N", "Al", "N", "Al", "N", "Al", "N", "Al", "N", "Ga", "N", "Ga", "N", "Ga", "N", "Ga", "N", "Al", "N", "Al", "N", "Al", "N", "Al", "N", "Ga", "N", "Ga", "N", "Ga", "N", "Ga", "N", "Al", "N", "Al", "N", "Al", "N", "Al", "N", "Ga", "N", "Ga", "N", "Ga", "N", "Ga", "N", "Al", "Al", "Al", "Al", "N", "N", "N", "N", "N", "N", "N", "Ga", "N", "Ga", "Ga", "Ga", "Al", "Al", "N", "Al", "N", "Al", "N", "N", "N", "N", "N", "Ga", "N", "Ga", "Ga", "Ga", "Ni", "Ni", "Ni", "Ni", "Ni", "Ni", "Ni", "Ni", "Ni", "Ni", "Ni", "Ni", "Ni", "Ni", "Ni", "Ni", "Ni", "Ni", "Ni", "Ni", "Ni", "Ni", "Ni", "Ni", "Ni", "Ni", "Ni", "Ni", "Ni", "Ni", "Ni", "Ni", "Ni", "Ni", "Ni", "Ni", "Ni", "Ni", "Ni", "Ni", "Ni", "Ni", "Ni", "Ni", "Ni", "Ni", "Ni", "Ni", "Ni", "Ni", "Ni", "Ni"], "cartesian_positions_angstrom": [[1.209, 8.349, -17.279], [1.936, 5.198, -17.241], [4.369, 5.875, -17.237], [-1.186, 7.869, -17.258], [0.403, 1.503, -17.237], [-3.53, 7.267, -17.192], [-0.391, 4.472, -17.171], [-2.713, 3.837, -17.173], [-4.316, 5.249, -16.188], [-1.935, 5.894, -16.063], [0.383, 6.439, -16.02], [-0.325, 9.81, -15.981], [2.858, 6.953, -15.873], [3.415, 4.173, -15.822], [1.18, 3.276, -15.773], [-1.162, 2.546, -15.712], [-1.248, 7.939, -14.883], [1.263, 8.293, -14.888], [-0.39, 4.538, -14.641], [-2.837, 4.196, -14.635], [-3.606, 6.963, -14.634], [1.743, 5.479, -14.212], [4.647, 5.553, -14.184], [-5.143, 5.289, -13.971], [-1.694, 6.059, -13.496], [0.072, 2.617, -13.367], [-3.404, 5.495, -13.33], [3.353, 3.552, -13.276], [3.034, 7.525, -13.25], [0.107, 5.621, -13.112], [0.105, 7.657, -13.063], [-0.259, 0.746, -12.998], [3.178, 5.597, -12.958], [0.027, 3.184, -11.451], [-3.158, 3.151, -11.426], [-3.188, 5.051, -11.407], [3.17, 3.284, -11.351], [0.019, 5.05, -11.324], [0.008, 8.328, -11.302], [6.247, 5.125, -11.281], [3.143, 5.151, -11.142], [1.592, 2.535, -10.509], [-1.601, 5.65, -10.493], [-1.549, 2.552, -10.49], [-4.71, 5.672, -10.465], [-1.59, 7.619, -10.453], [1.581, 7.645, -10.404], [1.534, 5.695, -10.379], [4.724, 5.706, -10.343], [1.572, 3.197, -8.671], [-1.57, 3.215, -8.668], [-1.583, 5.103, -8.633], [-4.712, 5.115, -8.62], [-1.574, 8.296, -8.638], [1.582, 8.32, -8.618], [1.557, 5.091, -8.58], [4.724, 5.095, -8.564], [-3.144, 5.681, -7.725], [-0.017, 5.676, -7.716], [0.011, 0.582, -7.707], [3.138, 5.675, -7.7], [0.0, 2.547, -7.734], [-3.151, 7.642, -7.724], [3.158, 7.644, -7.719], [-0.0, 7.642, -7.714], [-0.005, 5.104, -5.894], [0.0, 3.209, -5.919], [-3.144, 5.108, -5.9], [-3.142, 3.212, -5.911], [3.144, 5.103, -5.885], [3.143, 3.208, -5.912], [0.005, 0.009, -5.89], [-0.0, 8.308, -5.907], [-1.573, 2.55, -4.994], [4.718, 5.681, -4.994], [1.573, 7.647, -4.994], [1.573, 5.681, -4.994], [1.573, 2.55, -4.994], [-4.718, 5.681, -4.994], [-1.573, 7.647, -4.994], [-1.573, 5.681, -4.994], [1.573, 5.109, -3.178], [1.573, 3.217, -3.178], [-1.573, 5.109, -3.178], [-1.573, 3.217, -3.178], [4.718, 5.109, -3.178], [-1.573, 8.314, -3.178], [-4.718, 5.109, -3.178], [1.573, 8.314, -3.178], [0.0, 2.55, -2.27], [0.0, 0.584, -2.27], [-3.145, 2.55, -2.27], [3.145, 5.681, -2.27], [3.145, 2.55, -2.27], [-3.145, 5.681, -2.27], [0.0, 7.647, -2.27], [0.0, 5.681, -2.27], [3.145, 5.109, -0.454], [3.145, 3.217, -0.454], [0.0, 5.109, -0.454], [0.0, 3.217, -0.454], [0.0, 0.012, -0.454], [0.0, 8.314, -0.454], [-3.145, 5.109, -0.454], [-3.145, 3.217, -0.454], [1.573, 2.55, 0.454], [-4.718, 5.681, 0.454], [-1.573, 2.55, 0.454], [4.718, 5.681, 0.454], [-1.573, 7.647, 0.454], [-1.573, 5.681, 0.454], [1.573, 7.647, 0.454], [1.573, 5.681, 0.454], [4.718, 5.109, 2.27], [-1.573, 8.314, 2.27], [1.573, 5.109, 2.27], [1.573, 3.217, 2.27], [-4.718, 5.109, 2.27], [1.573, 8.314, 2.27], [-1.573, 5.109, 2.27], [-1.573, 3.217, 2.27], [3.145, 2.55, 3.178], [-3.145, 5.681, 3.178], [0.0, 2.55, 3.178], [0.0, 0.584, 3.178], [0.0, 7.647, 3.178], [0.0, 5.681, 3.178], [-3.145, 2.55, 3.178], [3.145, 5.681, 3.178], [0.0, 0.012, 4.994], [0.0, 8.314, 4.994], [3.145, 5.109, 4.994], [3.145, 3.217, 4.994], [-3.145, 5.109, 4.994], [-3.145, 3.217, 4.994], [0.0, 5.109, 4.994], [0.0, 3.217, 4.994], [-1.576, 7.651, 5.904], [-1.568, 5.689, 5.89], [1.572, 2.557, 5.911], [-4.724, 5.692, 5.887], [1.576, 7.648, 5.898], [1.577, 5.682, 5.905], [-1.57, 2.553, 5.906], [4.713, 5.685, 5.899], [-4.732, 5.121, 7.685], [-1.557, 5.117, 7.693], [4.706, 5.111, 7.703], [1.585, 5.11, 7.716], [1.58, 8.32, 7.718], [-1.566, 3.224, 7.732], [-1.581, 8.312, 7.738], [1.571, 3.217, 7.753], [-3.148, 5.7, 8.541], [-0.027, 0.611, 8.583], [0.02, 5.674, 8.608], [0.013, 7.632, 8.604], [3.152, 5.686, 8.636], [3.154, 7.642, 8.627], [-3.153, 7.654, 8.653], [-0.009, 2.565, 8.667], [-3.143, 5.083, 10.311], [-0.008, 10.236, 10.368], [0.023, 8.349, 10.405], [0.036, 5.108, 10.44], [-3.115, 3.203, 10.45], [3.139, 5.185, 10.471], [0.003, 3.224, 10.533], [3.128, 3.292, 10.539], [-1.584, 5.74, 11.072], [-4.703, 5.746, 11.072], [1.559, 5.781, 11.304], [-1.512, 7.629, 11.305], [4.74, 5.716, 11.399], [1.589, 7.728, 11.425], [1.539, 2.526, 11.481], [-1.571, 2.671, 11.54], [-0.68, 9.52, 12.712], [3.215, 3.753, 12.722], [-4.554, 4.941, 12.734], [-2.086, 5.471, 12.806], [1.583, 5.416, 13.166], [4.049, 6.09, 13.269], [-2.918, 3.42, 13.692], [-0.525, 4.075, 13.716], [0.979, 7.994, 13.778], [0.192, 1.301, 13.821], [-1.375, 7.471, 13.836], [-3.746, 6.895, 13.848], [3.336, 3.834, 15.002], [0.185, 6.072, 15.002], [2.562, 6.702, 15.025], [-4.506, 4.881, 15.057], [-0.584, 9.45, 15.049], [1.046, 3.128, 15.07], [-2.158, 5.465, 15.09], [-1.386, 2.356, 15.12], [-0.584, 4.25, 16.363], [-1.383, 7.472, 16.284], [-3.712, 6.85, 16.309], [1.767, 4.938, 16.376], [0.976, 8.051, 16.285], [4.152, 5.581, 16.362], [-2.967, 3.589, 16.329], [0.235, 1.13, 16.331], [0.182, 6.195, 17.591], [-0.571, 9.369, 17.569], [3.348, 3.647, 17.588], [2.56, 6.826, 17.615], [-4.512, 4.907, 17.577], [-1.36, 2.365, 17.637], [-2.164, 5.549, 17.596], [1.0, 3.006, 17.633], [0.996, 8.105, 18.849], [0.206, 1.061, 18.883], [4.14, 5.526, 18.877], [-2.934, 3.657, 18.866], [-3.741, 6.813, 18.87], [-0.572, 4.298, 18.898], [-1.385, 7.471, 18.843], [1.772, 4.926, 18.892], [-4.52, 4.897, 20.132], [0.978, 2.981, 20.184], [-1.345, 2.371, 20.125], [-2.157, 5.573, 20.13], [3.31, 3.598, 20.148], [0.2, 6.244, 20.136], [-0.581, 9.321, 20.141], [2.598, 6.864, 20.143]]}, "structure_relaxed_in_r2scan": {"lattice_angstrom": [[6.291, 5.098, 0.0], [-6.291, 5.098, 0.0], [-3.323, 2.215, 38.76]], "species": ["Ni", "Ni", "Ni", "Ni", "Ni", "Ni", "Ni", "Ni", "Ni", "Ni", "Ni", "Ni", "Ni", "Ni", "Ni", "Ni", "Ni", "Ni", "Ni", "Ni", "Ni", "Ni", "Ni", "Ni", "Ni", "Ga", "N", "Ga", "Ga", "N", "Ga", "N", "N", "N", "N", "Al", "N", "Al", "N", "Al", "Al", "Ga", "N", "Ga", "N", "Ga", "Ga", "N", "N", "N", "N", "Al", "Al", "N", "N", "Al", "Al", "N", "N", "N", "N", "Ga", "Ga", "Ga", "Ga", "Al", "N", "Al", "N", "Al", "N", "Al", "N", "Ga", "N", "Ga", "N", "Ga", "N", "Ga", "N", "Al", "N", "Al", "N", "Al", "N", "Al", "N", "Ga", "N", "Ga", "N", "Ga", "N", "Ga", "N", "Al", "N", "Al", "N", "Al", "N", "Al", "N", "Ga", "N", "Ga", "N", "Ga", "N", "Ga", "N", "Al", "N", "Al", "N", "Al", "N", "Al", "N", "Ga", "N", "Ga", "N", "Ga", "N", "Ga", "N", "Al", "N", "Al", "N", "Al", "N", "Al", "N", "Ga", "N", "Ga", "N", "Ga", "N", "Ga", "N", "Al", "Al", "Al", "Al", "N", "N", "N", "N", "N", "N", "N", "Ga", "N", "Ga", "Ga", "Ga", "Al", "Al", "N", "Al", "N", "Al", "N", "N", "N", "N", "N", "Ga", "N", "Ga", "Ga", "Ga", "Ni", "Ni", "Ni", "Ni", "Ni", "Ni", "Ni", "Ni", "Ni", "Ni", "Ni", "Ni", "Ni", "Ni", "Ni", "Ni", "Ni", "Ni", "Ni", "Ni", "Ni", "Ni", "Ni", "Ni", "Ni", "Ni", "Ni", "Ni", "Ni", "Ni", "Ni", "Ni", "Ni", "Ni", "Ni", "Ni", "Ni", "Ni", "Ni", "Ni", "Ni", "Ni", "Ni", "Ni", "Ni", "Ni", "Ni", "Ni", "Ni", "Ni", "Ni", "Ni"], "cartesian_positions_angstrom": [[1.191, 8.371, -17.31], [1.932, 5.205, -17.279], [4.332, 5.89, -17.284], [-1.206, 7.868, -17.292], [0.375, 1.512, -17.276], [-3.557, 7.251, -17.236], [-0.411, 4.48, -17.2], [-2.734, 3.864, -17.194], [-4.344, 5.263, -16.195], [-1.953, 5.908, -16.085], [0.37, 6.454, -16.066], [-0.358, 9.807, -16.035], [2.805, 6.965, -15.908], [3.421, 4.156, -15.88], [1.162, 3.288, -15.8], [-1.192, 2.559, -15.74], [-1.244, 7.95, -14.882], [1.213, 8.325, -14.91], [-0.396, 4.56, -14.677], [-2.855, 4.208, -14.638], [-3.61, 6.989, -14.654], [1.754, 5.423, -14.236], [4.671, 5.559, -14.185], [-5.077, 5.272, -13.911], [-1.69, 6.108, -13.509], [0.112, 2.626, -13.397], [-3.365, 5.5, -13.291], [3.349, 3.559, -13.282], [3.015, 7.526, -13.268], [0.098, 5.643, -13.101], [0.138, 7.65, -13.054], [-0.232, 0.758, -13.004], [3.186, 5.602, -12.96], [0.032, 3.197, -11.452], [-3.156, 3.154, -11.418], [-3.186, 5.052, -11.394], [3.17, 3.293, -11.341], [0.02, 5.061, -11.325], [0.009, 8.336, -11.287], [6.252, 5.133, -11.286], [3.146, 5.164, -11.15], [1.591, 2.542, -10.512], [-1.599, 5.658, -10.479], [-1.543, 2.555, -10.501], [-4.71, 5.68, -10.449], [-1.589, 7.626, -10.457], [1.584, 7.651, -10.404], [1.537, 5.702, -10.368], [4.73, 5.711, -10.338], [1.573, 3.198, -8.663], [-1.567, 3.215, -8.666], [-1.582, 5.105, -8.634], [-4.712, 5.117, -8.618], [-1.572, 8.296, -8.631], [1.583, 8.321, -8.608], [1.558, 5.093, -8.581], [4.726, 5.098, -8.567], [-3.143, 5.683, -7.719], [-0.016, 5.679, -7.71], [0.012, 0.584, -7.7], [3.14, 5.677, -7.696], [0.0, 2.546, -7.736], [-3.15, 7.642, -7.724], [3.161, 7.644, -7.721], [0.001, 7.642, -7.714], [-0.005, 5.104, -5.894], [0.0, 3.209, -5.916], [-3.144, 5.107, -5.9], [-3.141, 3.212, -5.908], [3.144, 5.104, -5.886], [3.144, 3.21, -5.909], [0.005, 0.009, -5.89], [-0.0, 8.309, -5.904], [-1.573, 2.55, -4.994], [4.718, 5.681, -4.994], [1.573, 7.647, -4.994], [1.573, 5.681, -4.994], [1.573, 2.55, -4.994], [-4.718, 5.681, -4.994], [-1.573, 7.647, -4.994], [-1.573, 5.681, -4.994], [1.573, 5.109, -3.178], [1.573, 3.217, -3.178], [-1.573, 5.109, -3.178], [-1.573, 3.217, -3.178], [4.718, 5.109, -3.178], [-1.573, 8.314, -3.178], [-4.718, 5.109, -3.178], [1.573, 8.314, -3.178], [0.0, 2.55, -2.27], [0.0, 0.584, -2.27], [-3.145, 2.55, -2.27], [3.145, 5.681, -2.27], [3.145, 2.55, -2.27], [-3.145, 5.681, -2.27], [0.0, 7.647, -2.27], [0.0, 5.681, -2.27], [3.145, 5.109, -0.454], [3.145, 3.217, -0.454], [0.0, 5.109, -0.454], [0.0, 3.217, -0.454], [0.0, 0.012, -0.454], [0.0, 8.314, -0.454], [-3.145, 5.109, -0.454], [-3.145, 3.217, -0.454], [1.573, 2.55, 0.454], [-4.718, 5.681, 0.454], [-1.573, 2.55, 0.454], [4.718, 5.681, 0.454], [-1.573, 7.647, 0.454], [-1.573, 5.681, 0.454], [1.573, 7.647, 0.454], [1.573, 5.681, 0.454], [4.718, 5.109, 2.27], [-1.573, 8.314, 2.27], [1.573, 5.109, 2.27], [1.573, 3.217, 2.27], [-4.718, 5.109, 2.27], [1.573, 8.314, 2.27], [-1.573, 5.109, 2.27], [-1.573, 3.217, 2.27], [3.145, 2.55, 3.178], [-3.145, 5.681, 3.178], [0.0, 2.55, 3.178], [0.0, 0.584, 3.178], [0.0, 7.647, 3.178], [0.0, 5.681, 3.178], [-3.145, 2.55, 3.178], [3.145, 5.681, 3.178], [0.0, 0.012, 4.994], [0.0, 8.314, 4.994], [3.145, 5.109, 4.994], [3.145, 3.217, 4.994], [-3.145, 5.109, 4.994], [-3.145, 3.217, 4.994], [0.0, 5.109, 4.994], [0.0, 3.217, 4.994], [-1.575, 7.65, 5.904], [-1.567, 5.692, 5.881], [1.571, 2.557, 5.909], [-4.723, 5.694, 5.876], [1.574, 7.649, 5.901], [1.577, 5.687, 5.894], [-1.57, 2.554, 5.906], [4.714, 5.689, 5.887], [-4.733, 5.126, 7.678], [-1.557, 5.125, 7.689], [4.705, 5.116, 7.693], [1.584, 5.118, 7.707], [1.575, 8.326, 7.719], [-1.568, 3.232, 7.724], [-1.58, 8.318, 7.732], [1.567, 3.225, 7.739], [-3.15, 5.71, 8.519], [-0.026, 0.62, 8.558], [0.022, 5.688, 8.591], [0.008, 7.643, 8.617], [3.153, 5.694, 8.612], [3.153, 7.646, 8.626], [-3.157, 7.66, 8.643], [-0.011, 2.574, 8.661], [-3.145, 5.087, 10.291], [-0.019, 10.27, 10.35], [0.005, 8.375, 10.429], [0.046, 5.116, 10.425], [-3.12, 3.208, 10.442], [3.143, 5.196, 10.454], [0.006, 3.228, 10.521], [3.127, 3.3, 10.502], [-1.58, 5.744, 11.023], [-4.703, 5.742, 11.047], [1.566, 5.789, 11.278], [-1.547, 7.615, 11.291], [4.738, 5.733, 11.365], [1.585, 7.73, 11.437], [1.555, 2.512, 11.446], [-1.575, 2.673, 11.539], [-0.655, 9.473, 12.698], [3.19, 3.745, 12.772], [-4.521, 4.928, 12.743], [-2.056, 5.472, 12.789], [1.561, 5.423, 13.179], [4.099, 6.034, 13.322], [-2.902, 3.405, 13.723], [-0.55, 4.029, 13.736], [0.996, 8.002, 13.822], [0.223, 1.278, 13.854], [-1.382, 7.462, 13.869], [-3.738, 6.874, 13.894], [3.327, 3.793, 15.056], [0.204, 6.059, 15.047], [2.568, 6.692, 15.076], [-4.508, 4.874, 15.093], [-0.59, 9.444, 15.068], [1.028, 3.112, 15.113], [-2.147, 5.456, 15.11], [-1.381, 2.331, 15.17], [-0.585, 4.248, 16.416], [-1.377, 7.461, 16.325], [-3.709, 6.829, 16.357], [1.778, 4.917, 16.441], [0.978, 8.054, 16.324], [4.146, 5.543, 16.418], [-2.959, 3.592, 16.376], [0.234, 1.113, 16.384], [0.183, 6.193, 17.64], [-0.567, 9.358, 17.62], [3.352, 3.622, 17.659], [2.558, 6.825, 17.664], [-4.51, 4.899, 17.631], [-1.361, 2.352, 17.687], [-2.16, 5.542, 17.652], [0.997, 2.99, 17.689], [0.996, 8.098, 18.913], [0.205, 1.061, 18.942], [4.143, 5.523, 18.934], [-2.936, 3.641, 18.928], [-3.739, 6.799, 18.929], [-0.576, 4.283, 18.952], [-1.379, 7.461, 18.91], [1.775, 4.913, 18.942], [-4.523, 4.895, 20.196], [0.991, 2.978, 20.246], [-1.352, 2.357, 20.207], [-2.154, 5.564, 20.193], [3.321, 3.594, 20.22], [0.2, 6.216, 20.193], [-0.579, 9.326, 20.204], [2.59, 6.841, 20.206]]}}, {"contact_face": "(100)", "contact_strains_percent": [3.6, -4.1], "area_angstrom2": 48.1, "formula": "Al27Ga30N57Ni63", "electron_barrier_eV": 2.29, "hole_barrier_eV": 1.89, "interface_energy_J_per_m2": 2.3, "rough_electron_barrier_at_the_opposite_face_eV": 1.85, "k_mesh": [6, 4, 1], "largest_force_eV_per_angstrom": 0.06, "relaxation_settled": true, "thickest_mixed_layer_angstrom": 0.0, "contact_atoms": 63, "contact_atoms_over_3.6_angstrom_from_the_semiconductors": 40, "structure_from_the_learned_potential": {"lattice_angstrom": [[0.0, 5.098, 0.0], [-9.436, 0.0, 0.0], [2.751, -2.131, 39.748]], "species": ["Ni", "Ni", "Ni", "Ni", "Ni", "Ni", "Ni", "Ni", "Ni", "Ni", "Ni", "Ni", "Ni", "Ni", "Ni", "N", "N", "N", "Ga", "Ga", "Ga", "Al", "Al", "Al", "N", "N", "N", "N", "N", "N", "Ga", "Ga", "Ga", "Al", "N", "Al", "Al", "N", "N", "N", "N", "N", "Ga", "Ga", "Ga", "Al", "N", "Al", "N", "Al", "N", "Ga", "N", "Ga", "N", "Ga", "N", "Al", "N", "Al", "N", "Al", "N", "Ga", "N", "Ga", "N", "Ga", "N", "Al", "N", "Al", "N", "Al", "N", "Ga", "N", "Ga", "N", "Ga", "N", "Al", "N", "Al", "N", "Al", "N", "Ga", "N", "Ga", "N", "Ga", "N", "Al", "N", "Al", "N", "Al", "N", "Ga", "N", "Ga", "N", "Ga", "N", "Al", "Al", "Al", "N", "N", "N", "N", "Ga", "Ga", "Ga", "N", "N", "N", "N", "N", "Al", "Al", "Al", "N", "N", "Ga", "Ga", "Ga", "N", "Ni", "Ni", "Ni", "Ni", "Ni", "Ni", "Ni", "Ni", "Ni", "Ni", "Ni", "Ni", "Ni", "Ni", "Ni", "Ni", "Ni", "Ni", "Ni", "Ni", "Ni", "Ni", "Ni", "Ni", "Ni", "Ni", "Ni", "Ni", "Ni", "Ni", "Ni", "Ni", "Ni", "Ni", "Ni", "Ni", "Ni", "Ni", "Ni", "Ni", "Ni", "Ni", "Ni", "Ni", "Ni", "Ni", "Ni", "Ni"], "cartesian_positions_angstrom": [[-7.863, 0.4, -16.285], [-5.489, 0.255, -16.259], [-0.798, 0.254, -16.258], [-3.143, 0.17, -16.149], [-3.144, 2.61, -16.044], [-5.551, 2.724, -16.018], [-7.861, 2.972, -16.037], [-0.735, 2.723, -16.016], [-6.669, 4.485, -14.463], [-9.055, 4.483, -14.46], [-4.336, 3.954, -14.422], [-1.952, 3.953, -14.421], [-1.771, 1.172, -14.198], [-4.523, 1.173, -14.195], [-7.866, 1.464, -14.13], [-3.147, 0.101, -13.286], [-6.28, 0.711, -13.19], [-0.011, 0.709, -13.189], [-6.07, 2.707, -13.174], [-0.228, 2.706, -13.173], [-3.147, 2.605, -12.987], [-6.287, 5.124, -11.38], [-9.439, 5.123, -11.379], [-3.145, 5.036, -11.345], [-6.264, 3.229, -11.341], [-0.028, 3.228, -11.34], [-3.145, 3.159, -11.206], [-7.863, 0.588, -10.481], [-4.713, 0.565, -10.466], [-1.578, 0.565, -10.466], [-7.864, 2.549, -10.478], [-4.743, 2.514, -10.372], [-1.548, 2.514, -10.372], [-7.863, 5.102, -8.642], [-7.864, 3.207, -8.657], [-4.72, 5.092, -8.619], [-1.57, 5.092, -8.619], [-4.726, 3.203, -8.595], [-1.566, 3.203, -8.595], [-6.296, 0.578, -7.732], [-9.432, 0.578, -7.732], [-3.146, 0.574, -7.728], [-6.307, 2.542, -7.707], [-9.42, 2.543, -7.707], [-3.146, 2.537, -7.696], [-6.292, 0.009, -5.899], [-6.295, 3.212, -5.906], [-3.145, 0.007, -5.895], [-3.146, 3.212, -5.9], [-9.434, 0.009, -5.9], [-9.433, 3.212, -5.906], [-7.864, 2.55, -4.994], [-7.864, 0.584, -4.994], [-4.718, 2.55, -4.994], [-4.718, 0.584, -4.994], [-1.573, 2.55, -4.994], [-1.573, 0.584, -4.994], [-4.718, 0.012, -3.178], [-4.718, 3.217, -3.178], [-1.573, 0.012, -3.178], [-1.573, 3.217, -3.178], [-7.864, 0.012, -3.178], [-7.864, 3.217, -3.178], [-6.291, 2.55, -2.27], [-6.291, 0.584, -2.27], [-3.145, 2.55, -2.27], [-3.145, 0.584, -2.27], [-9.436, 2.55, -2.27], [-9.436, 0.584, -2.27], [-3.145, 0.012, -0.454], [-3.145, 3.217, -0.454], [-9.436, 0.012, -0.454], [-9.436, 3.217, -0.454], [-6.291, 0.012, -0.454], [-6.291, 3.217, -0.454], [-4.718, 2.55, 0.454], [-4.718, 0.584, 0.454], [-1.573, 2.55, 0.454], [-1.573, 0.584, 0.454], [-7.864, 2.55, 0.454], [-7.864, 0.584, 0.454], [-1.573, 0.012, 2.27], [-1.573, 3.217, 2.27], [-7.864, 0.012, 2.27], [-7.864, 3.217, 2.27], [-4.718, 0.012, 2.27], [-4.718, 3.217, 2.27], [-3.145, 2.55, 3.178], [-3.145, 0.584, 3.178], [-9.436, 2.55, 3.178], [-9.436, 0.584, 3.178], [-6.291, 2.55, 3.178], [-6.291, 0.584, 3.178], [-9.436, 0.012, 4.994], [-9.436, 3.217, 4.994], [-6.291, 0.012, 4.994], [-6.291, 3.217, 4.994], [-3.145, 0.012, 4.994], [-3.145, 3.217, 4.994], [-1.572, 2.55, 5.892], [-1.573, 0.588, 5.905], [-7.864, 2.551, 5.896], [-7.867, 0.587, 5.905], [-4.717, 2.551, 5.896], [-4.715, 0.588, 5.905], [-1.572, 5.112, 7.718], [-4.711, 5.114, 7.72], [-7.869, 5.113, 7.72], [-1.572, 3.22, 7.708], [-7.868, 3.218, 7.717], [-4.712, 3.218, 7.717], [-6.291, 0.59, 8.608], [-6.29, 2.546, 8.604], [-0.007, 2.548, 8.605], [-3.137, 2.548, 8.605], [-0.012, 0.59, 8.644], [-3.133, 0.59, 8.644], [-6.29, 3.241, 10.419], [-0.019, 3.241, 10.42], [-3.126, 3.241, 10.42], [-6.29, 5.118, 10.432], [-0.007, 5.117, 10.471], [-3.136, 5.117, 10.471], [-4.722, 0.641, 11.256], [-7.859, 0.64, 11.255], [-7.877, 2.578, 11.304], [-4.703, 2.578, 11.306], [-1.571, 2.597, 11.376], [-1.572, 0.625, 11.432], [-5.081, 0.62, 13.133], [-7.492, 0.619, 13.132], [-0.418, 0.616, 13.141], [-2.718, 0.619, 13.145], [-2.772, 3.202, 13.389], [-0.366, 3.199, 13.387], [-5.125, 3.228, 13.495], [-7.448, 3.226, 13.494], [-8.655, 1.87, 14.989], [-3.919, 1.874, 14.992], [-1.569, 1.895, 14.986], [-1.57, 4.508, 14.996], [-6.287, 1.862, 15.007], [-3.92, 4.557, 15.007], [-8.658, 4.553, 15.005], [-6.289, 4.588, 15.023], [-5.108, 3.224, 16.691], [-2.749, 3.211, 16.699], [-0.391, 3.206, 16.698], [-7.47, 3.219, 16.69], [-5.105, 0.682, 16.766], [-2.745, 0.666, 16.744], [-0.396, 0.661, 16.743], [-7.474, 0.677, 16.766], [-3.926, 1.97, 18.444], [-1.57, 1.946, 18.446], [-8.653, 1.953, 18.446], [-6.292, 1.976, 18.445], [-3.927, 4.481, 18.446], [-1.569, 4.464, 18.449], [-8.652, 4.464, 18.449], [-6.292, 4.482, 18.446], [-2.744, 0.67, 20.144], [-0.392, 0.641, 20.158], [-7.477, 0.672, 20.143], [-5.111, 0.7, 20.133], [-2.746, 3.208, 20.188], [-0.393, 3.176, 20.196], [-7.475, 3.211, 20.188], [-5.11, 3.244, 20.179], [-1.567, 4.478, 21.892], [-8.655, 4.479, 21.892], [-6.298, 4.584, 21.864], [-3.926, 4.583, 21.864], [-1.568, 1.85, 21.925], [-8.653, 1.85, 21.925], [-6.292, 1.938, 21.878], [-3.929, 1.938, 21.878]]}, "structure_relaxed_in_r2scan": {"lattice_angstrom": [[0.0, 5.098, 0.0], [-9.436, 0.0, 0.0], [2.754, -2.135, 39.944]], "species": ["Ni", "Ni", "Ni", "Ni", "Ni", "Ni", "Ni", "Ni", "Ni", "Ni", "Ni", "Ni", "Ni", "Ni", "Ni", "N", "N", "N", "Ga", "Ga", "Ga", "Al", "Al", "Al", "N", "N", "N", "N", "N", "N", "Ga", "Ga", "Ga", "Al", "N", "Al", "Al", "N", "N", "N", "N", "N", "Ga", "Ga", "Ga", "Al", "N", "Al", "N", "Al", "N", "Ga", "N", "Ga", "N", "Ga", "N", "Al", "N", "Al", "N", "Al", "N", "Ga", "N", "Ga", "N", "Ga", "N", "Al", "N", "Al", "N", "Al", "N", "Ga", "N", "Ga", "N", "Ga", "N", "Al", "N", "Al", "N", "Al", "N", "Ga", "N", "Ga", "N", "Ga", "N", "Al", "N", "Al", "N", "Al", "N", "Ga", "N", "Ga", "N", "Ga", "N", "Al", "Al", "Al", "N", "N", "N", "N", "Ga", "Ga", "Ga", "N", "N", "N", "N", "N", "Al", "Al", "Al", "N", "N", "Ga", "Ga", "Ga", "N", "Ni", "Ni", "Ni", "Ni", "Ni", "Ni", "Ni", "Ni", "Ni", "Ni", "Ni", "Ni", "Ni", "Ni", "Ni", "Ni", "Ni", "Ni", "Ni", "Ni", "Ni", "Ni", "Ni", "Ni", "Ni", "Ni", "Ni", "Ni", "Ni", "Ni", "Ni", "Ni", "Ni", "Ni", "Ni", "Ni", "Ni", "Ni", "Ni", "Ni", "Ni", "Ni", "Ni", "Ni", "Ni", "Ni", "Ni", "Ni"], "cartesian_positions_angstrom": [[-7.864, 0.358, -16.328], [-5.498, 0.257, -16.288], [-0.793, 0.258, -16.289], [-3.145, 0.186, -16.198], [-3.146, 2.635, -16.084], [-5.551, 2.736, -16.07], [-7.864, 2.958, -16.128], [-0.739, 2.735, -16.067], [-6.671, 4.488, -14.461], [-9.058, 4.49, -14.46], [-4.34, 3.959, -14.454], [-1.952, 3.959, -14.455], [-1.808, 1.207, -14.236], [-4.482, 1.207, -14.236], [-7.862, 1.521, -14.198], [-3.146, 0.065, -13.254], [-6.288, 0.728, -13.169], [-0.003, 0.728, -13.169], [-6.062, 2.692, -13.168], [-0.228, 2.692, -13.169], [-3.145, 2.643, -12.984], [-6.288, 5.139, -11.388], [-9.439, 5.139, -11.388], [-3.145, 5.043, -11.345], [-6.261, 3.245, -11.329], [-0.03, 3.245, -11.33], [-3.145, 3.165, -11.187], [-7.864, 0.6, -10.466], [-4.714, 0.572, -10.448], [-1.577, 0.572, -10.448], [-7.863, 2.558, -10.489], [-4.747, 2.519, -10.372], [-1.544, 2.519, -10.372], [-7.864, 5.109, -8.648], [-7.864, 3.212, -8.652], [-4.721, 5.098, -8.623], [-1.57, 5.098, -8.623], [-4.725, 3.208, -8.584], [-1.565, 3.208, -8.584], [-6.296, 0.584, -7.724], [-9.431, 0.584, -7.724], [-3.145, 0.578, -7.718], [-6.308, 2.546, -7.71], [-9.419, 2.546, -7.71], [-3.145, 2.54, -7.698], [-6.293, 0.01, -5.903], [-6.295, 3.212, -5.9], [-3.145, 0.008, -5.899], [-3.145, 3.212, -5.893], [-9.434, 0.01, -5.903], [-9.432, 3.212, -5.9], [-7.864, 2.55, -4.994], [-7.864, 0.584, -4.994], [-4.718, 2.55, -4.994], [-4.718, 0.584, -4.994], [-1.573, 2.55, -4.994], [-1.573, 0.584, -4.994], [-4.718, 0.012, -3.178], [-4.718, 3.217, -3.178], [-1.573, 0.012, -3.178], [-1.573, 3.217, -3.178], [-7.864, 0.012, -3.178], [-7.864, 3.217, -3.178], [-6.291, 2.55, -2.27], [-6.291, 0.584, -2.27], [-3.145, 2.55, -2.27], [-3.145, 0.584, -2.27], [-9.436, 2.55, -2.27], [-9.436, 0.584, -2.27], [-3.145, 0.012, -0.454], [-3.145, 3.217, -0.454], [-9.436, 0.012, -0.454], [-9.436, 3.217, -0.454], [-6.291, 0.012, -0.454], [-6.291, 3.217, -0.454], [-4.718, 2.55, 0.454], [-4.718, 0.584, 0.454], [-1.573, 2.55, 0.454], [-1.573, 0.584, 0.454], [-7.864, 2.55, 0.454], [-7.864, 0.584, 0.454], [-1.573, 0.012, 2.27], [-1.573, 3.217, 2.27], [-7.864, 0.012, 2.27], [-7.864, 3.217, 2.27], [-4.718, 0.012, 2.27], [-4.718, 3.217, 2.27], [-3.145, 2.55, 3.178], [-3.145, 0.584, 3.178], [-9.436, 2.55, 3.178], [-9.436, 0.584, 3.178], [-6.291, 2.55, 3.178], [-6.291, 0.584, 3.178], [-9.436, 0.012, 4.994], [-9.436, 3.217, 4.994], [-6.291, 0.012, 4.994], [-6.291, 3.217, 4.994], [-3.145, 0.012, 4.994], [-3.145, 3.217, 4.994], [-1.573, 2.548, 5.894], [-1.573, 0.589, 5.891], [-7.864, 2.549, 5.898], [-7.865, 0.588, 5.894], [-4.718, 2.549, 5.898], [-4.716, 0.588, 5.895], [-1.573, 5.111, 7.707], [-4.716, 5.113, 7.716], [-7.866, 5.113, 7.715], [-1.573, 3.219, 7.701], [-7.868, 3.219, 7.708], [-4.714, 3.218, 7.709], [-6.291, 0.594, 8.6], [-6.291, 2.549, 8.607], [-0.006, 2.548, 8.606], [-3.14, 2.548, 8.607], [-0.01, 0.594, 8.611], [-3.136, 0.594, 8.612], [-6.292, 3.247, 10.407], [-0.016, 3.246, 10.409], [-3.13, 3.246, 10.411], [-6.293, 5.125, 10.436], [-0.013, 5.123, 10.438], [-3.133, 5.123, 10.44], [-4.709, 0.647, 11.235], [-7.876, 0.647, 11.235], [-7.876, 2.58, 11.313], [-4.708, 2.579, 11.312], [-1.572, 2.587, 11.37], [-1.573, 0.633, 11.355], [-5.091, 0.641, 13.162], [-7.482, 0.64, 13.164], [-0.405, 0.625, 13.146], [-2.733, 0.628, 13.152], [-2.772, 3.195, 13.426], [-0.37, 3.196, 13.425], [-5.124, 3.221, 13.527], [-7.453, 3.222, 13.527], [-8.656, 1.876, 15.038], [-3.92, 1.875, 15.038], [-1.569, 1.896, 15.022], [-1.57, 4.506, 15.02], [-6.289, 1.864, 15.055], [-3.918, 4.543, 15.044], [-8.658, 4.544, 15.042], [-6.288, 4.569, 15.063], [-5.109, 3.212, 16.771], [-2.749, 3.208, 16.766], [-0.39, 3.21, 16.765], [-7.468, 3.214, 16.772], [-5.103, 0.666, 16.815], [-2.742, 0.66, 16.798], [-0.397, 0.66, 16.801], [-7.476, 0.666, 16.816], [-3.926, 1.946, 18.529], [-1.569, 1.943, 18.532], [-8.652, 1.945, 18.534], [-6.29, 1.947, 18.529], [-3.924, 4.481, 18.53], [-1.567, 4.474, 18.534], [-8.654, 4.476, 18.536], [-6.292, 4.482, 18.532], [-2.744, 0.666, 20.269], [-0.391, 0.657, 20.283], [-7.475, 0.668, 20.272], [-5.11, 0.676, 20.264], [-2.744, 3.21, 20.278], [-0.392, 3.19, 20.3], [-7.476, 3.211, 20.28], [-5.109, 3.223, 20.269], [-1.567, 4.479, 22.035], [-8.653, 4.48, 22.035], [-6.295, 4.548, 21.998], [-3.924, 4.548, 21.997], [-1.57, 1.869, 22.057], [-8.649, 1.869, 22.057], [-6.292, 1.942, 22.008], [-3.926, 1.94, 22.006]]}}], "notes_on_the_results": {"notes": ["the search could add or remove atoms at the chemical potentials given, as if from a reservoir, and the interface energy includes what that gained; had the two crystals been their only source, with pure elements left over or the alloy's proportions shifted, the same cells would give 2.31 J/m², or less if those elements reacted in turn", "the learned potential has no spin; in r²SCAN the moments were started parallel, and some may have turned over; no other start was tried, though another order may lie lower, and the real crystal may be antiferromagnetic or nonmagnetic"]}, "run_times": ["structure search with the learned potential PET-MAD, 4 runs (177 to 232 atoms): 976 to 1,594 s each on 16 vCPUs (AMD EPYC).", "r²SCAN relaxation in our DFT code, 3 runs (177 to 229 atoms): 630 to 3,931 s each on 16 vCPUs (AMD EPYC, Intel Xeon).", "r²SCAN single point in our DFT code (218 atoms): 5,294 s on 60 vCPUs (Intel Xeon).", "r²SCAN relaxation in our DFT code (232 atoms): 833 s on 60 vCPUs (Intel Xeon).", "r²SCAN single point in our DFT code, 3 runs (177 to 232 atoms): 733 to 1,040 s each on 60 vCPUs (Intel Xeon).", "r²SCAN relaxation of the bulk contact, strained and unstrained, in our DFT code, 4 runs (1 atoms): 38 to 101 s each on 4 vCPUs (AMD EPYC)."]}